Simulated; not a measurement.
{"formula": "K3AlF6", "space_group": "Fm-3m", "property": "Seebeck coefficient against doping and temperature", "of": {"carriers": "holes"}, "method": {"name": "Boltzmann equation at a constant relaxation time, on r²SCAN's bands with spin–orbit coupling", "program": "The DFT code and BoltzTraP2 26.3.1", "known_error": "In our only tests with gaps over 1 eV in r²SCAN, on three oxides and TiCoSb, whose gaps reach 2.2 eV, it fell short of all 14 measured coefficients, typically by a third."}, "notes": ["BoltzTraP2 interpolated the bands from 36 k-points that symmetry leaves distinct, and misses further points near the edges by about 1 meV.", "Each mass is that of one parabolic band with as many holes and the same conductivity or Seebeck coefficient.", "While one sign of carrier conducts, the coefficient depends on how the relaxation time changes with energy, and not on its length. The second set of values has scattering in proportion to the density of states, which in doped crystals missed measurements by more, nearly always falling short, and sometimes had the wrong sign.", "Doping only moves the Fermi level in the static crystal's bands, which is crude at 10²¹ per cm³. Phonon drag and polarons are left out, and whether the crystal can be so doped or so heated isn't calculated.", "The remaining notes are on the crystal's structure and ground state.", "A real form can lie above another if it is made at high pressure or temperature. DFT can also misrank two forms, as r²SCAN puts rutile above anatase, and hcp Co above bcc.", "The gap of a halide in r²SCAN is typically 25 to 35% too narrow, by our tests."], "caution": "Some of these results are doubtful; see the notes after them.", "values": {"net_doping_per_cm3": [1e+18, 1e+19, 1e+20, 1e+21], "seebeck_coefficient_microvolt_per_K": {"300 K": [851, 653, 454, 256], "600 K": [894, 696, 497, 298], "900 K": [909, 710, 512, 312]}, "seebeck_coefficient_with_scattering_by_density_of_states_microvolt_per_K": {"300 K": [819, 620, 422, 228], "600 K": [887, 689, 490, 293], "900 K": [912, 713, 515, 316]}, "conductivity_over_relaxation_time_1e18_per_ohm_m_s": {"300 K": [0.0029, 0.029, 0.29, 2.8], "600 K": [0.002, 0.02, 0.2, 1.9], "900 K": [0.0015, 0.015, 0.15, 1.5]}, "fermi_level_below_the_valence_band_top_eV": {"300 K": [-0.2, -0.14, -0.08, -0.02], "600 K": [-0.45, -0.33, -0.21, -0.09], "900 K": [-0.71, -0.54, -0.36, -0.17]}, "conductivity_mass_in_electron_masses": {"300 K": [9.7, 9.7, 9.8, 10], "600 K": [14, 14, 14, 15], "900 K": [19, 19, 19, 19]}, "seebeck_mass_in_electron_masses": {"300 K": [16, 16, 16, 15], "600 K": [11, 11, 11, 11], "900 K": [8.3, 8.3, 8.3, 8.1]}, "highest_power_factor_over_relaxation_time_1e10_W_per_m_K2_s": {"300 K": 18, "600 K": 17, "900 K": 14}, "doping_at_that_power_factor_per_cm3": {"300 K": 1e+21, "600 K": 1e+21, "900 K": 1e+21}, "seebeck_coefficient_at_that_power_factor_microvolt_per_K": {"300 K": 256, "600 K": 298, "900 K": 312}, "gap_of_these_bands_eV": 7.41}, "structure": {"cell": {"a": 8.546}, "sites": [["K", "4a", 0, 0, 0], ["K", "8c", 0.25, 0.25, 0.25], ["Al", "4b", 0.5, 0.5, 0.5], ["F", "24e", 0.2885, 0, 0]], "relaxed_in": "r²SCAN", "starting_structure": "a calculated one from the Materials Project"}, "ground_state": {"method": "r²SCAN", "program": "dft", "energy_above_hull_meV_per_atom": 18, "magnetic_order": "none"}, "notes_on_the_results": {"notes": ["The holes are so heavy that they may hop rather than move in bands, which the calculation assumes.", "The bands have a gap of 7.41 eV, against a gap of 7.42 eV without spin–orbit coupling.", "Within 0.3 eV of their top, the valence bands have maxima at Γ (one valley, shared by 2 bands) and at Γ (one valley, 0.03 eV lower).", "The highest power factor is sought among the dopings of 10¹⁷ to 10²¹ per cm³ that give the coefficient the carriers' own sign, and leave the Fermi level within 0.5 eV of the gap. At 300, 600 and 900 K it is still rising at one of those limits.", "The remaining notes are on the crystal's structure and ground state.", "The crystal lies 18 meV per atom above another structure of this formula, one from the Materials Project in space group I4/m."]}, "run_times": {"this_property": ["r²SCAN+SOC single point with band energies, 2 runs (10 atoms, 4×4×4 k-mesh): 13 s (bands at 10 k-points) and 14 s (bands at 16 k-points) on 4 vCPUs (Intel Xeon).", "r²SCAN+SOC single point with band energies (10 atoms, 4×4×4 k-mesh, bands at 38 k-points): 10 s on 16 vCPUs (Intel Xeon).", "BoltzTraP2, band interpolation and Boltzmann transport (10 atoms, 12 bands, 36 irreducible k-points): 7 s on 4 vCPUs (Intel Xeon).", "BoltzTraP2, band interpolation and search for valleys (10 atoms, 12 bands, 36 irreducible k-points): 2 s on 4 vCPUs (Intel Xeon).", "Together these used 5.1 vCPU-minutes."]}}